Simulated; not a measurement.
{"series": "As in place of Si at the interfaces of CoSi (B20)", "what_changes": "the other material or the faces that meet", "about": "These values are gathered from the members' own records, and the series may have further members that aren't given here. A pair of members is compared in the methods that have both. The methods disagree on it if two put it in opposite orders, each by more than any stated margin, and it's otherwise too close to tell if one is within that margin. Signs are counted likewise. A percentage is null where the mean size is within the margin. Agreement between methods doesn't show that they're right.", "quantities": [{"quantity": "segregation energy, in eV: the guest's lowest form at the interface less its lowest in the bulk, so negative where it's bound", "methods_and_checks": [{"for": ["coincidence interface of B20 CoSi(001) with two sheets of graphene"], "about": "r²SCAN+rVV10 relaxations, from a learned potential's search, with the other methods as single points on those structures, scaled to their own lattices. They're at 0 K, with one guest in a small periodic cell. A guest is kept to its named sort of site, in the bulk too, though it may prefer another. In our tests on 6 cases at interfaces, twice the area moved the lowest segregation energy by 0.04 eV on average (8% of the mean size, and at most 0.11 eV), and the change in the work of separation by 0.07 eV on average (8% of the mean size, and at most 0.18 eV). Harder searches on other potentials found a form over 0.05 eV lower, in the bulk or at the interface, in none of 20 random cases, and on the faces in 4 of 20. None of those tests had a compound wire or SiO2. Too few measurements could be compared to pass or fail our segregation energies at interfaces. Against the only one, a loosely measured enthalpy at Al's interface with Al₂O₃, r²SCAN bound the guest too weakly, by 57% of the measured size."}, {"for": ["coincidence interface of B20 CoSi(001) with N-terminated TiN(111)", "coincidence interface of B20 CoSi(001) with Ti(0001)", "coincidence interface of B20 CoSi(001) with Ti-terminated TiN(111)", "coincidence interface of B20 CoSi(001) with Ta-terminated WC-type TaN(0001)", "coincidence interface of B20 CoSi(001) with O-terminated α-quartz SiO2(0001)"], "about": "r²SCAN relaxations, from a learned potential's search, with the other methods as single points on those structures, scaled to their own lattices. They're at 0 K, with one guest in a small periodic cell. A guest is kept to its named sort of site, in the bulk too, though it may prefer another. In our tests on 6 cases at interfaces, twice the area moved the lowest segregation energy by 0.04 eV on average (8% of the mean size, and at most 0.11 eV), and the change in the work of separation by 0.07 eV on average (8% of the mean size, and at most 0.18 eV). Harder searches on other potentials found a form over 0.05 eV lower, in the bulk or at the interface, in none of 20 random cases, and on the faces in 4 of 20. None of those tests had a compound wire or SiO2. Too few measurements could be compared to pass or fail our segregation energies at interfaces. Against the only one, a loosely measured enthalpy at Al's interface with Al₂O₃, r²SCAN bound the guest too weakly, by 57% of the measured size."}], "members": [{"member": "coincidence interface of B20 CoSi(001) with two sheets of graphene", "note": "r²SCAN gives CoSi moments here that are probably that functional's error, and which have moved its values at such interfaces by up to about 30%. So the other methods are the better guide. In r²SCAN+rVV10, at the interface, the final single point has forces of up to 0.34 eV/Å, so the form may lie somewhat lower. In r²SCAN+rVV10, at the interface, the cell without the guest is magnetic, which may be an artefact.", "r²SCAN+rVV10": -1.59, "rev-vdW-DF2": -1.42, "RPBE+D4": -1.5}, {"member": "coincidence interface of B20 CoSi(001) with N-terminated TiN(111)", "note": "r²SCAN gives CoSi moments here that are probably that functional's error, and which have moved its values at such interfaces by up to about 30%. So the other methods are the better guide. In r²SCAN, at the interface, the final single point has forces of up to 0.35 eV/Å, so the form may lie somewhat lower. In r²SCAN and RPBE, at the interface, the cell without the guest is magnetic, which may be an artefact.", "r²SCAN": -0.68, "PBEsol": -0.58, "RPBE": -0.61}, {"member": "coincidence interface of B20 CoSi(001) with Ti(0001)", "note": "r²SCAN gives CoSi moments here that are probably that functional's error, and which have moved its values at such interfaces by up to about 30%. So the other methods are the better guide. Some forms at the interface were set aside, since their host stayed below the clean cell's energy without the guest. So that cell isn't its own lowest form. A form at the interface that relaxed about 1.3 eV lower isn't counted, since in it the host took a lower form of its own, whose gain isn't in that figure. In r²SCAN, at the interface, the final single point has forces of up to 0.25 eV/Å, so the form may lie somewhat lower. In r²SCAN, at the interface, the cell without the guest is magnetic, which may be an artefact.", "r²SCAN": -1.0, "PBEsol": -0.93, "RPBE": -0.89}, {"member": "coincidence interface of B20 CoSi(001) with Ti-terminated TiN(111)", "note": "r²SCAN gives CoSi moments here that are probably that functional's error, and which have moved its values at such interfaces by up to about 30%. So the other methods are the better guide. In r²SCAN, at the interface, the cell without the guest is magnetic, which may be an artefact.", "r²SCAN": -0.87, "PBEsol": -0.77, "RPBE": -0.81}, {"member": "coincidence interface of B20 CoSi(001) with Ta-terminated WC-type TaN(0001)", "note": "r²SCAN gives CoSi moments here that are probably that functional's error, and which have moved its values at such interfaces by up to about 30%. So the other methods are the better guide. In r²SCAN, at the interface, the cell without the guest is magnetic, which may be an artefact.", "r²SCAN": -0.63, "PBEsol": -0.58, "RPBE": -0.61}, {"member": "coincidence interface of B20 CoSi(001) with O-terminated α-quartz SiO2(0001)", "note": "r²SCAN gives CoSi moments here that are probably that functional's error, and which have moved its values at such interfaces by up to about 30%. So the other methods are the better guide. A form that counts at the interface moves three or more of the host's atoms by over 0.6 Å in this narrow cell, so its energy may depend on the coverage. In r²SCAN, PBEsol and RPBE, at the interface, the cell without the guest is magnetic, which may be an artefact. The clean interface already has Si on a site of the crystal's Co (0.2 Å from the plane) and Co on a site of the crystal's Si (1.7 Å from the plane). Sites here are named by their atoms in the clean cell. So a guest or vacancy in such an atom's place is really on the other sublattice, and its binding includes that antisite's removal, while the other element in its place restores the crystal's order.", "r²SCAN": -1.44, "PBEsol": -0.79, "RPBE": -1.0}], "agreement": {"margin": 0.05, "all methods": {"on_each_member's_sign": {"agree": 6, "disagree": 0}, "on_each_pair's_order": {"agree": 7, "disagree": 1, "too_close_to_tell": 2}}, "PBEsol against r²SCAN": {"on_each_member's_sign": {"agree": 5, "disagree": 0}, "on_each_pair's_order": {"agree": 7, "disagree": 1, "too_close_to_tell": 2}, "mean_difference": 0.194, "mean_absolute_difference_as_percent_of_the_mean_size": 21.0, "mean_absolute_difference_in_changes_between_members_as_percent_of_their_mean_size": 63.4}, "RPBE against r²SCAN": {"on_each_member's_sign": {"agree": 5, "disagree": 0}, "on_each_pair's_order": {"agree": 9, "disagree": 0, "too_close_to_tell": 1}, "mean_difference": 0.14, "mean_absolute_difference_as_percent_of_the_mean_size": 15.2, "mean_absolute_difference_in_changes_between_members_as_percent_of_their_mean_size": 45.9}}}, {"quantity": "change in the ideal work of separation, in eV for each guest, when the interface is parted into two free faces, with the guest on the face of the wire", "methods_and_checks": [{"for": ["coincidence interface of B20 CoSi(001) with two sheets of graphene"], "about": "r²SCAN+rVV10 relaxations, from a learned potential's search, with the other methods as single points on those structures, scaled to their own lattices. They're at 0 K, with one guest in a small periodic cell. A guest is kept to its named sort of site, in the bulk too, though it may prefer another. In our tests on 6 cases at interfaces, twice the area moved the lowest segregation energy by 0.04 eV on average (8% of the mean size, and at most 0.11 eV), and the change in the work of separation by 0.07 eV on average (8% of the mean size, and at most 0.18 eV). Harder searches on other potentials found a form over 0.05 eV lower, in the bulk or at the interface, in none of 20 random cases, and on the faces in 4 of 20. None of those tests had a compound wire or SiO2. This sort missed its lab check, of the sign of a guest's effect on adhesion. With the guest in the lowest form that counted on either face, r²SCAN (in some cases r²SCAN+rVV10) had the right sign in 12 of 13 cases where it lowers a measured adhesion, and in 6 of 11 where it raises one (3 of 11 before we found values on oxides' faces unsound, and stopped counting them). With the guest kept on the wire's face those were 9 of 13 and 9 of 11. Most of the measurements are loose, and a bare face can be far more reactive than a real one."}, {"for": ["coincidence interface of B20 CoSi(001) with N-terminated TiN(111)", "coincidence interface of B20 CoSi(001) with Ti(0001)", "coincidence interface of B20 CoSi(001) with Ti-terminated TiN(111)", "coincidence interface of B20 CoSi(001) with Ta-terminated WC-type TaN(0001)", "coincidence interface of B20 CoSi(001) with O-terminated α-quartz SiO2(0001)"], "about": "r²SCAN relaxations, from a learned potential's search, with the other methods as single points on those structures, scaled to their own lattices. They're at 0 K, with one guest in a small periodic cell. A guest is kept to its named sort of site, in the bulk too, though it may prefer another. In our tests on 6 cases at interfaces, twice the area moved the lowest segregation energy by 0.04 eV on average (8% of the mean size, and at most 0.11 eV), and the change in the work of separation by 0.07 eV on average (8% of the mean size, and at most 0.18 eV). Harder searches on other potentials found a form over 0.05 eV lower, in the bulk or at the interface, in none of 20 random cases, and on the faces in 4 of 20. None of those tests had a compound wire or SiO2. This sort missed its lab check, of the sign of a guest's effect on adhesion. With the guest in the lowest form that counted on either face, r²SCAN (in some cases r²SCAN+rVV10) had the right sign in 12 of 13 cases where it lowers a measured adhesion, and in 6 of 11 where it raises one (3 of 11 before we found values on oxides' faces unsound, and stopped counting them). With the guest kept on the wire's face those were 9 of 13 and 9 of 11. Most of the measurements are loose, and a bare face can be far more reactive than a real one."}], "members": [{"member": "coincidence interface of B20 CoSi(001) with two sheets of graphene", "note": "r²SCAN gives CoSi moments here that are probably that functional's error, and which have moved its values at such interfaces by up to about 30%. So the other methods are the better guide. In r²SCAN+rVV10, at the interface, the final single point has forces of up to 0.34 eV/Å, so the form may lie somewhat lower. In r²SCAN+rVV10, at the interface, the cell without the guest is magnetic, which may be an artefact. In r²SCAN+rVV10 and RPBE+D4, on the faces, the cell without the guest is magnetic, which may be an artefact.", "r²SCAN+rVV10": -0.1, "rev-vdW-DF2": -0.11, "RPBE+D4": -0.08}, {"member": "coincidence interface of B20 CoSi(001) with N-terminated TiN(111)", "note": "r²SCAN gives CoSi moments here that are probably that functional's error, and which have moved its values at such interfaces by up to about 30%. So the other methods are the better guide. In r²SCAN, at the interface, the final single point has forces of up to 0.35 eV/Å, so the form may lie somewhat lower. In r²SCAN and RPBE, at the interface, the cell without the guest is magnetic, which may be an artefact. In r²SCAN and RPBE, on the faces, the cell without the guest is magnetic, which may be an artefact.", "r²SCAN": -1.05, "PBEsol": -0.93, "RPBE": -0.96}, {"member": "coincidence interface of B20 CoSi(001) with Ti(0001)", "note": "r²SCAN gives CoSi moments here that are probably that functional's error, and which have moved its values at such interfaces by up to about 30%. So the other methods are the better guide. Some forms at the interface were set aside, since their host stayed below the clean cell's energy without the guest. So that cell isn't its own lowest form. A form at the interface that relaxed about 1.3 eV lower isn't counted, since in it the host took a lower form of its own, whose gain isn't in that figure. In r²SCAN, at the interface, the final single point has forces of up to 0.25 eV/Å, so the form may lie somewhat lower. In r²SCAN, at the interface, the cell without the guest is magnetic, which may be an artefact. In r²SCAN, PBEsol and RPBE, on the faces, the cell without the guest is magnetic, and the guest can change its moments. The clean CoSi parts more easily within itself, so this isn't where the joint would break, and its own atoms may also gain by staying on the other face.", "r²SCAN": -0.74, "PBEsol": -0.58, "RPBE": -0.68}, {"member": "coincidence interface of B20 CoSi(001) with Ti-terminated TiN(111)", "note": "r²SCAN gives CoSi moments here that are probably that functional's error, and which have moved its values at such interfaces by up to about 30%. So the other methods are the better guide. In r²SCAN, at the interface, the cell without the guest is magnetic, which may be an artefact. In r²SCAN, PBEsol and RPBE, on the faces, the cell without the guest is magnetic, and the guest can change its moments. The clean CoSi parts more easily within itself, so this isn't where the joint would break, and its own atoms may also gain by staying on the other face.", "r²SCAN": -0.87, "PBEsol": -0.74, "RPBE": -0.76}, {"member": "coincidence interface of B20 CoSi(001) with Ta-terminated WC-type TaN(0001)", "note": "r²SCAN gives CoSi moments here that are probably that functional's error, and which have moved its values at such interfaces by up to about 30%. So the other methods are the better guide. In r²SCAN, at the interface, the cell without the guest is magnetic, which may be an artefact. In r²SCAN and RPBE, on the faces, the cell without the guest is magnetic, which may be an artefact. The clean CoSi parts more easily within itself, so this isn't where the joint would break, and its own atoms may also gain by staying on the other face.", "r²SCAN": -1.08, "PBEsol": -0.96, "RPBE": -0.99}, {"member": "coincidence interface of B20 CoSi(001) with O-terminated α-quartz SiO2(0001)", "note": "r²SCAN gives CoSi moments here that are probably that functional's error, and which have moved its values at such interfaces by up to about 30%. So the other methods are the better guide. A form that counts at the interface moves three or more of the host's atoms by over 0.6 Å in this narrow cell, so its energy may depend on the coverage. In r²SCAN, PBEsol and RPBE, at the interface, the cell without the guest is magnetic, which may be an artefact. In r²SCAN, PBEsol and RPBE, on the faces, the cell without the guest is magnetic, and the guest can change its moments. The clean CoSi parts more easily within itself, so this isn't where the joint would break, and its own atoms may also gain by staying on the other face. So its faces are metastable, and the value of a guest that disturbs them is unsure by up to about 1.7 eV. The bare oxygen-rich face is far more reactive than a real one, and the lowest way of pairing its oxygens wasn't searched for. The clean interface already has Si on a site of the crystal's Co (0.2 Å from the plane) and Co on a site of the crystal's Si (1.7 Å from the plane). Sites here are named by their atoms in the clean cell. So a guest or vacancy in such an atom's place is really on the other sublattice, and its binding includes that antisite's removal, while the other element in its place restores the crystal's order.", "r²SCAN": -1.13, "PBEsol": -1.38, "RPBE": -1.27}], "agreement": {"margin": 0.05, "all methods": {"on_each_member's_sign": {"agree": 6, "disagree": 0}, "on_each_pair's_order": {"agree": 8, "disagree": 0, "too_close_to_tell": 2}}, "PBEsol against r²SCAN": {"on_each_member's_sign": {"agree": 5, "disagree": 0}, "on_each_pair's_order": {"agree": 8, "disagree": 0, "too_close_to_tell": 2}, "mean_difference": 0.056, "mean_absolute_difference_as_percent_of_the_mean_size": 16.0, "mean_absolute_difference_in_changes_between_members_as_percent_of_their_mean_size": 83.8}, "RPBE against r²SCAN": {"on_each_member's_sign": {"agree": 5, "disagree": 0}, "on_each_pair's_order": {"agree": 8, "disagree": 0, "too_close_to_tell": 2}, "mean_difference": 0.042, "mean_absolute_difference_as_percent_of_the_mean_size": 10.1, "mean_absolute_difference_in_changes_between_members_as_percent_of_their_mean_size": 53.5}}}, {"quantity": "change in the ideal work of separation, in eV for each guest, when the interface is parted into two free faces, with the guest on the face of the other material", "methods_and_checks": ["r²SCAN relaxations, from a learned potential's search, with the other methods as single points on those structures, scaled to their own lattices. They're at 0 K, with one guest in a small periodic cell. A guest is kept to its named sort of site, in the bulk too, though it may prefer another. In our tests on 6 cases at interfaces, twice the area moved the lowest segregation energy by 0.04 eV on average (8% of the mean size, and at most 0.11 eV), and the change in the work of separation by 0.07 eV on average (8% of the mean size, and at most 0.18 eV). Harder searches on other potentials found a form over 0.05 eV lower, in the bulk or at the interface, in none of 20 random cases, and on the faces in 4 of 20. None of those tests had a compound wire or SiO2. This sort missed its lab check, of the sign of a guest's effect on adhesion. With the guest in the lowest form that counted on either face, r²SCAN (in some cases r²SCAN+rVV10) had the right sign in 12 of 13 cases where it lowers a measured adhesion, and in 6 of 11 where it raises one (3 of 11 before we found values on oxides' faces unsound, and stopped counting them). With the guest kept on the wire's face those were 9 of 13 and 9 of 11. Most of the measurements are loose, and a bare face can be far more reactive than a real one."], "members": [{"member": "coincidence interface of B20 CoSi(001) with Ti(0001)", "note": "r²SCAN gives CoSi moments here that are probably that functional's error, and which have moved its values at such interfaces by up to about 30%. So the other methods are the better guide. Some forms at the interface were set aside, since their host stayed below the clean cell's energy without the guest. So that cell isn't its own lowest form. A form at the interface that relaxed about 1.3 eV lower isn't counted, since in it the host took a lower form of its own, whose gain isn't in that figure. In r²SCAN, at the interface, the final single point has forces of up to 0.25 eV/Å, so the form may lie somewhat lower. In r²SCAN, at the interface, the cell without the guest is magnetic, which may be an artefact. In r²SCAN, PBEsol and RPBE, on the faces, the cell without the guest is magnetic, and the guest can change its moments. The clean CoSi parts more easily within itself, so this isn't where the joint would break, and its own atoms may also gain by staying on the other face.", "r²SCAN": -0.76, "PBEsol": 0.02, "RPBE": -0.55}, {"member": "coincidence interface of B20 CoSi(001) with Ti-terminated TiN(111)", "note": "r²SCAN gives CoSi moments here that are probably that functional's error, and which have moved its values at such interfaces by up to about 30%. So the other methods are the better guide. In r²SCAN, at the interface, the cell without the guest is magnetic, which may be an artefact. In r²SCAN, PBEsol and RPBE, on the faces, the cell without the guest is magnetic, and the guest can change its moments. The clean CoSi parts more easily within itself, so this isn't where the joint would break, and its own atoms may also gain by staying on the other face.", "r²SCAN": -0.71, "PBEsol": 0.05, "RPBE": -0.55}, {"member": "coincidence interface of B20 CoSi(001) with Ta-terminated WC-type TaN(0001)", "note": "r²SCAN gives CoSi moments here that are probably that functional's error, and which have moved its values at such interfaces by up to about 30%. So the other methods are the better guide. In r²SCAN, at the interface, the cell without the guest is magnetic, which may be an artefact. In r²SCAN and RPBE, on the faces, the cell without the guest is magnetic, which may be an artefact. The clean CoSi parts more easily within itself, so this isn't where the joint would break, and its own atoms may also gain by staying on the other face.", "r²SCAN": -1.39, "PBEsol": -0.53, "RPBE": -1.16}], "agreement": {"margin": 0.05, "all methods": {"on_each_member's_sign": {"agree": 1, "disagree": 0, "too_close_to_tell": 2}, "on_each_pair's_order": {"agree": 2, "disagree": 0, "too_close_to_tell": 1}}, "PBEsol against r²SCAN": {"on_each_member's_sign": {"agree": 1, "disagree": 0, "too_close_to_tell": 2}, "on_each_pair's_order": {"agree": 2, "disagree": 0, "too_close_to_tell": 1}, "mean_difference": 0.8, "mean_absolute_difference_as_percent_of_the_mean_size": 83.9, "mean_absolute_difference_in_changes_between_members_as_percent_of_their_mean_size": 14.7}, "RPBE against r²SCAN": {"on_each_member's_sign": {"agree": 3, "disagree": 0}, "on_each_pair's_order": {"agree": 2, "disagree": 0, "too_close_to_tell": 1}, "mean_difference": 0.2, "mean_absolute_difference_as_percent_of_the_mean_size": 21.0, "mean_absolute_difference_in_changes_between_members_as_percent_of_their_mean_size": 10.3}}}]}